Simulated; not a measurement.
{"formula": "BaYZn3GaO7", "space_group": "P6_3mc", "property": "orbital make-up of the electronic states", "method": {"name": "r²SCAN, with Löwdin's projections of the states", "program": "our DFT code", "known_error": "In our tests on 61 crystals, our DFT code and VASP agreed within 0.05 eV on a centre and 1 point on a share nine times in ten, but another choice of orbitals often changes a share by 10 to 60% of itself, and typically moves a centre by 0.1 eV, or by 0.3 for an early metal's d and 0.7 for a metal's p."}, "notes": ["Our DFT code projects the states on free atoms' orbitals, made orthogonal by Löwdin's method, and our own script averages over energy, so counts and shares are approximate.", "A shell's centre is the mean energy of the middle 80% of its filled states, over all its element's atoms, and its marks are the means around their 10% and 90% points. Its count includes its share of the bonds, so a formally empty shell has one too.", "What a shell has below the lowest energy that is counted, as in the 2s bands of N, O and F, is left out, so its count can be short.", "In our tests against measurement (in arXiv:1505.05245 and arXiv:2007.11150), r²SCAN put the d states of Zn and Cd 1.6 to 3.2 eV too high.", "Energies are from the valence-band top, and states are counted down to −12 eV, or −17 for Ba 5p, Zn 3d and Ga 4s. A shell may have gaps between its marks, so its centre is a mean and needn't be a level. Weight in a distant band can pull a mark far out, and the centre too.", "The shares of the highest filled and the lowest empty state are means over any states that are degenerate with them. Those within 0.3 eV can differ, since a flatter band nearby can outweigh that state.", "The empty d shell of Ba is projected on for the shares, and not for the counts.", "The d shells of Ba and Y are wide enough to take in part of the neighbours' states, so their weight in the filled states can be too high.", "These states are calculated without spin–orbit coupling, which would split Ba 5p.", "The remaining notes are on the crystal's structure and ground state.", "The gap in r²SCAN is typically 20 to 30% too narrow, by our tests."], "caution": "Some of these results are doubtful; see the notes after them.", "values": {"filled_shells": {"Ba 5p": {"electrons_per_atom": 5.9, "centre_eV": -11.57, "lower_mark_eV": -11.6, "upper_mark_eV": -11.5}, "Y 4d": {"electrons_per_atom": 1.2, "centre_eV": -2.75, "lower_mark_eV": -5.2, "upper_mark_eV": -1.0}, "Zn 3d": {"electrons_per_atom": 9.9, "centre_eV": -4.35, "lower_mark_eV": -5.3, "upper_mark_eV": -1.8}, "Ga 4s": {"electrons_per_atom": 0.5, "centre_eV": -5.74, "lower_mark_eV": -6.4, "upper_mark_eV": -3.7}, "Ga 4p": {"electrons_per_atom": 0.8, "centre_eV": -3.76, "lower_mark_eV": -5.5, "upper_mark_eV": -1.9}, "O 2p": {"electrons_per_atom": 5.2, "centre_eV": -2.34, "lower_mark_eV": -5.2, "upper_mark_eV": -0.6}}, "shares_within_0.3_eV_of_the_valence_band_top_percent": {"O 2p": 78, "Zn 3d": 18, "Y 4d": 1, "Ba 5d": 1, "the rest": 2}, "shares_within_0.3_eV_of_the_conduction_band_bottom_percent": {"O 2p": 10, "Ga 4s": 7, "Ga 4p": 1, "the rest": 82}, "shares_of_the_highest_filled_state_percent": {"O 2p": 79, "Zn 3d": 19, "Ba 5d": 1, "the rest": 2}, "shares_of_the_lowest_empty_state_percent": {"Ga 4s": 7, "O 2p": 6, "the rest": 86}}, "structure": {"cell": {"a": 6.336, "c": 10.304}, "sites": [["Ba", "2b", "1/3", "2/3", 0], ["Y", "2b", "1/3", "2/3", 0.3488], ["Zn", "6c", 0.1708, 0.8292, 0.6643], ["Ga", "2a", 0, 0, 0.4137], ["O", "2a", 0, 0, 0.2326], ["O", "6c", 0.1588, 0.8412, 0.4719], ["O", "6c", 0.4929, 0.5071, 0.2144]], "relaxed_in": "r²SCAN", "starting_structure": "a calculated one from the Materials Project"}, "ground_state": {"method": "r²SCAN", "program": "our DFT code", "energy_above_hull_meV_per_atom": 0, "magnetic_order": "none"}, "notes_on_the_results": {"notes": ["The highest energy at which Ba 5p holds most of the states is −11.44 eV, and the next band begins 5.00 eV above that.", "The rest of the states lies in shells that aren't named, such as most elements' outer s, or in no orbital, as between the atoms. At the conduction-band bottom it is so large that the named shells are a poor description. Most metals' empty p shells aren't projected on, so their neighbours' counts and shares take in part of that weight."]}, "run_times": {"this_property": ["Our DFT code, r²SCAN single point with density of states, 2 runs (26 atoms, 75 k-points, 600-point k-mesh for the density of states): 42 to 43 s each on 16 vCPUs (AMD EPYC).", "Of these, the runs added for the analysis of the shells (methods run: r²SCAN) used 11 vCPU-minutes.", "Of these, the runs added for the analysis of the band edges (methods run: r²SCAN) used 11 vCPU-minutes.", "A calculation may also rest on runs that weren't added for it."]}}